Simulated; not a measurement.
{"formula": "CaAg2SiSe4", "space_group": "I222", "property": "Bader charges", "method": {"name": "r²SCAN+rVV10, with Bader's analysis of the density", "program": "our DFT code", "known_error": "In our tests on over 100 crystals, our DFT code's and VASP's mean charges of an element differed by 0.01 e in the median, and by about 0.3 e at most, in perchlorates, where our DFT code's match a calculation with all the electrons."}, "notes": ["A Bader charge is not an oxidation state: in a salt it's usually smaller, and in an alloy it also counts how the atoms share the space.", "Our own script averages the atoms' charges, and gives any maximum of the density on a bond between two like atoms of a non-metal or metalloid to those atoms.", "The remaining notes are on the crystal's structure and ground state.", "r²SCAN+rVV10 puts Cu's and Ag's filled d levels too high, so such a compound's gap is typically 0.6 to 1.1 eV too narrow, and can close."], "values": {"mean_charges_e": {"Ag": 0.32, "Ca": 1.56, "Si": 2.22, "Se": -1.1}, "mean_basin_volumes_Å3": {"Ag": 21.5, "Ca": 15.3, "Si": 8.1, "Se": 31.0}}, "structure": {"cell": {"a": 7.099, "b": 7.331, "c": 7.322}, "sites": [["Ag", "4g", 0, 0.2983, 0], ["Ca", "2b", 0.5, 0, 0], ["Si", "2c", 0, 0, 0.5], ["Se", "8k", 0.1851, 0.1773, 0.318]], "relaxed_in": "r²SCAN+rVV10", "starting_structure": "a calculated one, made by putting other elements into a structure from the Materials Project or the Crystallography Open Database and relaxing it with the learned potential PET-OMat"}, "ground_state": {"method": "r²SCAN+rVV10", "program": "our DFT code", "energy_above_hull_meV_per_atom": 42, "magnetic_order": "none"}, "run_times": {"this_property": ["Our DFT code, r²SCAN+rVV10 single point with Bader charges (8 atoms, 192 k-points): 34 s on 4 vCPUs (AMD EPYC)."]}}